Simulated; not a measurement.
{"formula": "Rb4NpF10", "space_group": "I4/m", "property": "magnetic ground state among collinear orders", "method": {"name": "r²SCAN+U (U = 1 eV on Np)", "program": "dft", "known_error": "Our tests don't give its error for the magnetic order of a compound of Np or Pu, and it can choose the wrong order, or give one to a crystal that really has none."}, "notes": ["The moments are spins alone, and a site's is that within a sphere whose radius is about 0.4 of its atom's shortest bond.", "A label such as F1 counts that element's sites, in the structure's order.", "The values with spin–orbit coupling rest on a further run, with no atom moved and the spins started along c. All the others leave it out. A small change in an actinide's spin doesn't show that the coupling matters little.", "The polarisation is averaged over about 0.1 eV.", "The moments on neptunium are the spins alone, without the orbital moment, which opposes the spin and is usually as large or larger. The real moments on neptunium, and their order, may be quite different, or they may vanish."], "caution": "Some of these results are doubtful; see the notes after them.", "structure": {"cell": {"a": 9.87, "c": 6.179}, "sites": [["Rb", "8h", 0.1979, 0.3999, 0], ["Np", "2a", 0, 0, 0], ["F", "4d", 0, 0.5, 0.25], ["F", "16i", 0.0829, 0.1568, 0.2003]], "relaxed_in": "r²SCAN+U (U = 1 eV on Np)", "starting_structure": "a calculated one from the Alexandria database"}, "values": {"magnetic_order": "ferromagnetic", "kind_of_order_is_decided_in_this_method": false, "net_moment_μB_per_formula_unit": 1.0, "magnetisation_T": 0.039, "site_moments_μB": {"Np": 1.29, "F1": -0.18}, "spin_polarisation_at_fermi_level_percent": 100, "whole_band_gap_of_the_insulating_spin_eV": 2.36, "with_spin_orbit": {"sizes_of_spin_moments_μB": {"Np": 1.15, "F": {"from": 0.01, "to": 0.16}}, "net_spin_moment_μB_per_formula_unit": 0.9}, "without_it_on_the_same_k_points": {"sizes_of_spin_moments_μB": {"Np": 1.29, "F": {"from": 0.01, "to": 0.18}}, "net_spin_moment_μB_per_formula_unit": 1.0}, "list_of_orders": [{"order": "spins opposed in none of the Np–Np pairs at 6.30 Å and half at 7.62 Å", "energy_meV_per_magnetic_atom": -17.2}, {"order": "spins opposed in all of the Np–Np pairs at 6.30 Å and half at 7.62 Å", "energy_meV_per_magnetic_atom": -0.3}, {"order": "parallel spins", "energy_meV_per_magnetic_atom": 0}, {"order": "spins opposed in none of the Np–Np pairs at 6.30 Å and all at 7.62 Å", "energy_meV_per_magnetic_atom": 1.4}]}, "ground_state": {"method": "r²SCAN+U", "program": "dft", "energy_above_hull_meV_per_atom": 27}, "notes_on_the_results": {"notes": ["By their coarse meshes of k-points, the list's energies can be several meV off.", "The magnetic order is undecided, since the lowest states are too close to rank with confidence. One of them has a net moment of 0.4 μB per formula unit, and the values are for another.", "This is the lowest state found from seven collinear starts. The list's distances and energies, per Np, are from rougher runs with fewer k-points, on the structure to which parallel spins first relaxed. With the two compared states relaxed and with the full k-points, the best other state lies 1.2 meV per Np higher. The list leaves out the state without moments, which lies at +992.", "Parallel spins gain 12.6 meV per Np on leaving the crystal's symmetry, under which the electrons share a degenerate level's orbitals equally. That comes from filling some of those orbitals rather than others, together with the distortion, and mostly from the filling if the atoms hardly move.", "Spin–orbit coupling, which the search of orders leaves out, splits an f shell's levels by itself, so the real crystal may gain nothing by distorting.", "The electrons with a U may settle in several states, and this is the lowest that a search found in this cell. The orbitals with a U have less symmetry than the starting structure, and the atoms were free to follow.", "The ground state's Fermi level lies less than 0.1 eV below a gap of about 0.7 eV, with 1 hole between them for every 15 atoms. It is a half-metal, with its gap in the minority spin.", "The crystal comes out as a metal with its U, which suits insulators: a U favours moments, and an order of charges or orbitals that would open a gap can be missed."]}}